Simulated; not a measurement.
{"formula": "Hf8Si", "space_group": "I4/mmm", "property": "electric field gradients and quadrupole couplings", "method": {"name": "r²SCAN", "program": "dft", "known_error": "In our tests on 74 crystals, 83 quadrupole couplings of various elements lay typically 10% from the measured ones, and within 25% four times in five, though small ones can be far off."}, "notes": ["The gradients are for atoms at rest. Vzz is the tensor's principal value of largest size. A coupling is the size of eQVzz/h, for the isotope's tabulated quadrupole moment Q (Stone, IAEA, INDC(NDS)-0833, 2021). A site's number counts its element's sites in the structure's order.", "Spin–orbit coupling is left out, which can move the gradients at and beside Hf. In our tests it moved some heavy elements' by next to nothing, and Bi's in Bi₂Se₃ by over half."], "caution": "Some of these results are doubtful; see the notes after them.", "values": {"sites": {"Hf1": {"Vzz_1e21_V_per_m2": 4.6, "asymmetry": 0.2, "Vzz_axis": "along c", "isotope": "177Hf", "quadrupole_coupling_size_MHz": 375, "highest_NQR_line_MHz": 79.9}, "Hf2": {"Vzz_1e21_V_per_m2": 6.57, "asymmetry": 0.03, "Vzz_axis": "at right angles to c (along its bonds to Hf and Si)", "isotope": "177Hf", "quadrupole_coupling_size_MHz": 535, "highest_NQR_line_MHz": 115}, "Si": {"Vzz_1e21_V_per_m2": -0.71, "asymmetry": 0.0}}}, "structure": {"cell": {"a": 9.376, "c": 4.28}, "sites": [["Hf", "8h", 0.3381, 0.3381, 0], ["Hf", "8i", 0.3285, 0, 0], ["Si", "2a", 0, 0, 0]], "relaxed_in": "r²SCAN", "starting_structure": "a guess, made by putting other elements into a known structure and scaling its cell"}, "ground_state": {"method": "r²SCAN", "program": "dft", "energy_above_hull_meV_per_atom": 174, "magnetic_order": "none"}, "notes_on_the_results": {"notes": ["At Si, a coarser mesh of k-points may change the gradient by up to a quarter, or by 0.04 × 10²¹ V/m² where it is small."]}, "run_times": {"this_property": ["r²SCAN single point with electric field gradients (9 atoms, 2,187 k-points): 26 s on 16 vCPUs (AMD EPYC).", "r²SCAN single point with electric field gradients (9 atoms, 1,029 k-points): 48 s on 4 vCPUs (AMD EPYC).", "Together these used 10 vCPU-minutes."]}}